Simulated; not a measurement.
{"material": "Au₅Sn on 6H-SiC(000-1)", "family": "contacts to silicon carbide", "design": {"semiconductor": "6H-SiC", "face": "(000-1)", "contact": "Au5Sn"}, "name": "Au₅Sn on 6H-SiC(000-1)", "semiconductor": "6H-SiC", "semiconductor_face": "(000-1)", "contact": "Au5Sn", "contact_structure": "relaxed from COD 1510571", "contact_space_group": "R32", "spin": "none, so any magnetic order is left out", "terminating_element": null, "segregated_element": null, "method": "Periodic cells of alternating semiconductor and contact, each with two interfaces and its own orientation of the contact, which takes the strain. The learned potential PET-MAD chose each cell's endings and arrangement. Our DFT code then relaxed all but the semiconductor's middle in r²SCAN (PAW, 480 eV). A barrier joins r²SCAN's Fermi level to the bulk's HSE06 band edges through the electrostatic potential in that middle, with spin–orbit coupling in the valence edge. It is the named face's, and the interface energy is the mean of that face's and the opposite one's. The interface energy is against the bulk semiconductor and the strained contact, whose strain energy is the learned potential's, at the chemical potentials given, which are in the middle of any range that is left free, and against the pure element for any added atoms. That with no reservoir has each cell at the potentials that favour it least, of those that the two crystals allow. A relaxation has settled once its forces are under 0.12 eV/Å and the next step promises under 0.03 eV, or once they are under 0.35 eV/Å and two steps have gained under 0.03 eV.", "check_against_measurements": {"summary": "This method failed its comparison with measurements on such contacts. Against 8 published barriers of cleanly laid or reacted contacts on bare 6H-SiC, it was 0.39 eV off (root mean square), and 0.18 eV too high on average. Seven more, on oxygen-covered 3C-SiC, were 0.71 eV too low. Over all 15, the difference between two contacts was 0.51 eV off, which is worse than the 0.41 eV of predicting none, and had the right sign in only 12 of 23 pairs that differ by 0.2 eV or more. Most compounds, and interface energies, are unchecked. The calculated gaps are 0.11 to 0.14 eV under the measured ones in Hara's thesis (Kyoto University). So these values are this method's, and aren't known to be a real contact's.", "properties": {}}, "notes": ["with one cell, the barrier is that of the arrangement found, and another search could give a different one", "on this polar face the barrier is rough, as the potential's slope in the semiconductor's middle is followed in a straight line to the face", "every interface is clean and at 0 K; the search lets the outer 3 to 4 Å of each crystal mix, which for a reactive metal can take up most or all of the contact, as that may be only 11 Å thick", "the search is short and can miss the lowest arrangement, and the barriers have no image lowering or band bending", "the k-mesh is shifted to leave out the zone's centre, so states at a band's very edge aren't sampled; a negative barrier means that the Fermi level lies in the band, and its size is rough", "VASP supplied the band edges' small steps from the k-mesh to the true extrema, and the spin–orbit shift", "the search could add or remove outer atoms, so the element that meets the contact needn't be the one that usually ends this face"], "electron_barrier_eV": 0.9, "hole_barrier_eV": 2.01, "hse06_band_gap_eV": 2.91, "interface_energy_J_per_m2": 1.17, "interface_energy_with_no_reservoir_J_per_m2": 1.56, "values_are": "means over the cells", "cells_without_a_result": 0, "barrier_standard_error_eV": 0.27, "barrier_standard_error_is": "from the 0.27 eV by which such a contact's cells usually scatter", "chemical_potentials_against_the_elements_eV": {"Si": -0.36, "C": -0.36, "Au": -0.02, "Sn": -0.09}, "cells": [{"contact_face": "(0001)", "contact_strains_percent": [4.0, 4.0], "area_angstrom2": 24.6, "formula": "C24Au13Si27Sn4", "electron_barrier_eV": 0.9, "hole_barrier_eV": 2.01, "interface_energy_J_per_m2": 1.17, "rough_electron_barrier_at_the_opposite_face_eV": 1.34, "k_mesh": [6, 6, 1], "largest_force_eV_per_angstrom": 0.093, "relaxation_settled": true, "thickest_mixed_layer_angstrom": 0.0, "contact_atoms": 17, "contact_atoms_over_3.6_angstrom_from_the_semiconductors": 12, "structure_from_the_learned_potential": {"lattice_angstrom": [[4.615, 2.664, 0.0], [-4.615, 2.664, 0.0], [-2.741, 1.038, 35.765]], "species": ["Sn", "Au", "Au", "Sn", "Au", "Au", "Si", "Si", "Si", "C", "C", "C", "Si", "Si", "Si", "C", "C", "C", "Si", "Si", "Si", "C", "C", "C", "Si", "Si", "Si", "C", "C", "C", "Si", "Si", "Si", "C", "C", "C", "Si", "Si", "Si", "C", "C", "C", "Si", "Si", "Si", "C", "C", "C", "Si", "Si", "Si", "C", "C", "C", "Si", "Si", "Si", "Au", "Au", "Sn", "Au", "Au", "Au", "Au", "Au", "Au", "Sn", "Au"], "cartesian_positions_angstrom": [[0.303, 0.24, -15.325], [1.628, 2.88, -15.267], [-1.366, 2.751, -15.256], [2.984, 1.749, -12.952], [-0.005, 1.798, -12.848], [-3.049, 1.766, -12.862], [0.005, 1.778, -10.43], [-3.073, 1.782, -10.439], [3.076, 1.778, -10.32], [0.009, 3.553, -9.771], [-1.537, 0.898, -9.768], [1.533, 0.886, -9.762], [-1.537, 0.894, -7.87], [0.004, 3.553, -7.871], [-3.08, 3.552, -7.868], [1.541, 2.666, -7.253], [-1.537, 2.668, -7.253], [-0.001, 5.329, -7.251], [-1.537, 2.666, -5.352], [0.0, 0.001, -5.351], [1.54, 2.666, -5.351], [1.539, 0.889, -4.723], [-1.538, 0.889, -4.722], [0.001, 3.553, -4.722], [1.538, 0.888, -2.831], [-1.538, 0.888, -2.831], [0.0, 3.553, -2.831], [0.0, 1.776, -2.204], [1.538, 4.441, -2.204], [-1.538, 4.441, -2.204], [0.0, 1.776, -0.317], [1.538, 4.441, -0.317], [-1.538, 4.441, -0.317], [-1.538, 2.664, 0.307], [0.0, 0.0, 0.307], [1.538, 2.664, 0.307], [-1.538, 2.664, 2.2], [0.0, 0.0, 2.2], [1.538, 2.664, 2.2], [0.0, 1.776, 2.831], [1.538, 4.441, 2.831], [-1.538, 4.441, 2.831], [0.0, 1.774, 4.712], [1.538, 4.439, 4.715], [-1.538, 4.439, 4.712], [1.539, 0.89, 5.348], [-1.536, 0.885, 5.348], [-0.001, 3.549, 5.349], [-1.535, 0.881, 7.231], [1.537, 0.89, 7.231], [-0.005, 3.546, 7.233], [-1.542, 2.659, 7.859], [-4.614, 2.659, 7.86], [1.538, 2.664, 7.867], [-1.848, 2.494, 9.713], [-4.308, 2.501, 9.717], [1.544, 3.007, 9.728], [-1.524, 4.432, 11.197], [-0.01, 1.778, 11.194], [-3.083, 3.333, 13.422], [0.035, 3.516, 13.448], [3.088, 3.5, 13.449], [0.038, 1.702, 15.724], [-1.63, 4.308, 15.701], [1.584, 4.251, 15.812], [-1.522, 2.569, 18.024], [-0.077, 5.19, 17.992], [1.483, 2.5, 18.137]]}, "structure_relaxed_in_r2scan": {"lattice_angstrom": [[4.615, 2.664, 0.0], [-4.615, 2.664, 0.0], [-2.721, 1.053, 35.755]], "species": ["Sn", "Au", "Au", "Sn", "Au", "Au", "Si", "Si", "Si", "C", "C", "C", "Si", "Si", "Si", "C", "C", "C", "Si", "Si", "Si", "C", "C", "C", "Si", "Si", "Si", "C", "C", "C", "Si", "Si", "Si", "C", "C", "C", "Si", "Si", "Si", "C", "C", "C", "Si", "Si", "Si", "C", "C", "C", "Si", "Si", "Si", "C", "C", "C", "Si", "Si", "Si", "Au", "Au", "Sn", "Au", "Au", "Au", "Au", "Au", "Au", "Sn", "Au"], "cartesian_positions_angstrom": [[0.392, 0.262, -15.324], [1.652, 2.88, -15.244], [-1.321, 2.751, -15.217], [3.024, 1.772, -12.968], [-0.014, 1.755, -12.82], [-3.082, 1.738, -12.826], [-0.005, 1.779, -10.427], [-3.084, 1.779, -10.426], [3.072, 1.78, -10.332], [-0.001, 3.554, -9.76], [-1.545, 0.898, -9.762], [1.529, 0.888, -9.763], [-1.543, 0.895, -7.874], [-0.001, 3.555, -7.874], [-3.083, 3.553, -7.875], [1.536, 2.666, -7.244], [-1.541, 2.668, -7.243], [-0.004, 5.332, -7.243], [-1.541, 2.666, -5.353], [-0.001, 0.002, -5.353], [1.537, 2.666, -5.354], [1.537, 0.89, -4.716], [-1.54, 0.89, -4.716], [-0.002, 3.554, -4.717], [1.538, 0.888, -2.831], [-1.538, 0.888, -2.831], [0.0, 3.553, -2.831], [0.0, 1.776, -2.204], [1.538, 4.441, -2.204], [-1.538, 4.441, -2.204], [0.0, 1.776, -0.317], [1.538, 4.441, -0.317], [-1.538, 4.441, -0.317], [-1.538, 2.664, 0.307], [0.0, 0.0, 0.307], [1.538, 2.664, 0.307], [-1.538, 2.664, 2.2], [0.0, 0.0, 2.2], [1.538, 2.664, 2.2], [0.0, 1.776, 2.831], [1.538, 4.441, 2.831], [-1.538, 4.441, 2.831], [-0.002, 1.774, 4.716], [1.536, 4.439, 4.72], [-1.54, 4.438, 4.716], [1.537, 0.889, 5.343], [-1.538, 0.884, 5.345], [-0.004, 3.548, 5.345], [-1.535, 0.877, 7.232], [1.536, 0.89, 7.23], [-0.008, 3.542, 7.234], [-1.544, 2.656, 7.852], [-4.615, 2.657, 7.851], [1.536, 2.66, 7.86], [-1.844, 2.501, 9.71], [-4.317, 2.506, 9.708], [1.54, 2.969, 9.728], [-1.512, 4.415, 11.204], [-0.022, 1.761, 11.203], [-3.074, 3.321, 13.467], [0.07, 3.532, 13.442], [3.086, 3.512, 13.455], [0.034, 1.711, 15.734], [-1.618, 4.344, 15.727], [1.572, 4.251, 15.822], [-1.513, 2.611, 18.006], [-0.045, 5.203, 18.0], [1.45, 2.555, 18.186]]}}], "notes_on_the_results": {"notes": ["the search could add or remove atoms at the chemical potentials given, as if from a reservoir, and the interface energy includes what that gained; had the two crystals been their only source, with pure elements left over, the same cells would give 1.56 J/m², or less if those elements reacted in turn"]}, "run_times": ["structure search with the learned potential PET-MAD (68 atoms): 542 s on 16 vCPUs (AMD EPYC).", "r²SCAN relaxation in our DFT code (68 atoms): 67 s on 16 vCPUs (AMD EPYC).", "r²SCAN single point in our DFT code (68 atoms): 84 s on 16 vCPUs (AMD EPYC)."]}